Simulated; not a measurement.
{"formula": "LaMgSn2", "space_group": "I-42m", "property": "Mössbauer parameters", "of": {"nucleus": "119Sn"}, "method": {"name": "r²SCAN", "program": "dft", "known_error": "In our tests its isomer shifts missed 27 measured ones by 0.12 mm/s on average, and its splittings were typically a quarter off, and too large for tin(II)."}, "notes": ["The parameters are for atoms at rest. Velocities are for the γ ray of 23.87 keV. The splitting has the sign of eQVzz, for the excited level's tabulated quadrupole moment Q of −132 mb (Stone, IAEA, INDC(NDS)-0833, 2021). A site's number counts its element's sites in the structure's order.", "The isomer shift is against CaSnO₃ or SnO₂, from the density at the nucleus by a straight line that is fitted to the measured shifts of 27 sites. How well it ranks similar crystals hasn't been tested.", "Spin–orbit coupling is left out, which can move the gradients at and beside Sn. In our tests it moved some heavy elements' by next to nothing, and Bi's in Bi₂Se₃ by over half.", "Where the asymmetry is near 1, the signs and Vzz's axis say little."], "structure": {"cell": {"a": 8.374, "c": 12.535}, "sites": [["La", "4d", 0, 0.5, 0.25], ["La", "4e", 0, 0, 0.159], ["Mg", "8i", 0.1648, 0.1648, 0.3996], ["Sn", "8f", 0.3247, 0, 0], ["Sn", "8i", 0.1914, 0.1914, 0.6529]], "relaxed_in": "r²SCAN", "starting_structure": "a calculated one from the Open Quantum Materials Database"}, "values": {"sites": {"Sn1": {"isomer_shift_mm_per_s": 2.24, "quadrupole_splitting_mm_per_s": -2.28, "Vzz_1e21_V_per_m2": 24.1, "asymmetry": 0.96, "Vzz_axis": "at 90° to its shortest bond (to Sn)"}, "Sn2": {"isomer_shift_mm_per_s": 1.96, "quadrupole_splitting_mm_per_s": 0.67, "Vzz_1e21_V_per_m2": -7.83, "asymmetry": 0.47, "Vzz_axis": "at right angles to c"}}, "mean_isomer_shift_mm_per_s": 2.1}, "ground_state": {"method": "r²SCAN", "program": "dft", "energy_above_hull_meV_per_atom": 11, "magnetic_order": "none"}, "notes_on_the_results": {"notes": ["By Löwdin's projections, Sn1's valence shell holds 1.51 s and 2.91 p electrons, of which the p orbital along the axis of Vzz holds 0.79 electrons, and the two across it 1.06 each on average; Sn2's valence shell holds 1.49 s and 3.37 p electrons, of which the p orbital along the axis of Vzz holds 1.12 electrons, and the two across it 1.12 each on average. These counts move charge from anions to cations, so they compare only between sites with like neighbours, and to about 0.03 electron. In our tests such counts followed large changes of a gradient, but not always those of about 10%. In a few test crystals an s electron was worth about +3.6 mm/s of shift, and a p electron −0.4."]}, "run_times": {"this_property": ["r²SCAN single point with electric field gradients (16 atoms, 432 k-points): 15 s on 16 vCPUs (AMD EPYC).", "r²SCAN single point with electric field gradients (16 atoms, 200 k-points): 63 s on 4 vCPUs (Intel Xeon).", "r²SCAN single point (16 atoms, 200 k-points): 68 s on 4 vCPUs (AMD EPYC).", "Together these used 13 vCPU-minutes."]}}